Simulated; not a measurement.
{"formula": "CaMoO3", "space_group": "C2/c", "property": "surface energy and band edges", "of": {"face": "(2 0 -1)", "termination": "half a plane of Ca, with half a plane of O at 0.24 Å, half a plane of O at 0.44 Å, half a plane of O at 0.53 Å, half a plane of Mo at 0.64 Å, half a plane of O at 0.76 Å, half a plane of O at 0.85 Å, half a plane of O at 1.04 Å, half a plane of Ca at 1.29 Å and Mo at 1.84 Å beneath it as cut"}, "method": {"name": "r²SCAN+U (U = 2.7 eV on Mo) on a slab", "program": "dft"}, "notes": ["The cut isn't flat, but goes round some atoms.", "In the slab, the orbitals that have a U started from the crystal's own filling. The free atoms were slightly shaken. The outer ions' other fillings weren't searched, and one may lie lower.", "The slab is bare and stoichiometric. A learned potential (PET-OMat) chose its cut and starting positions, from which r²SCAN+U relaxed it, with its middle held.", "The remaining notes are on the crystal's structure and ground state.", "The gap in r²SCAN+U may be too narrow, but a U on Mo or W can also open a gap in a crystal that is really a metal.", "r²SCAN+U can choose the wrong magnetic order, or give one to a crystal that really has none."], "caution": "Some of these results are doubtful; see the notes after them.", "structure": {"cell": {"a": 9.697, "b": 5.569, "c": 9.579, "beta": 109.68}, "sites": [["Ca", "8f", 0.1344, 0.2243, 0.6333], ["Mo", "4c", 0.25, 0.25, 0], ["Mo", "4e", 0, 0.2577, 0.25], ["O", "8f", 0.076, 0.2369, 0.0687], ["O", "8f", 0.1538, 0.4792, 0.8507], ["O", "8f", 0.1641, 0.0117, 0.3524]], "relaxed_in": "r²SCAN+U (U = 2.7 eV on Mo)", "starting_structure": "a calculated one from the Alexandria database", "slab": {"atoms": 120, "thickness_A": 14.3, "surface_cell": {"a": 9.57, "b": 11.14, "gamma": 73.2}}}, "values": {"surface_energy_J_per_m2": null, "ionisation_energy_eV": null, "electron_affinity_eV": null}, "ground_state": {"method": "r²SCAN+U", "program": "dft", "energy_above_hull_meV_per_atom": 31, "magnetic_order": "antiferromagnetic"}, "notes_on_the_results": {"notes": ["Those differ slightly, which adds to the error of any difference between the runs, and can by itself fail a check.", "The slab, or the cell that it's set against, may not have kept the crystal's state of spins and orbitals. So its figures are unreliable, and none is given as a value.", "The cut breaks 9.8 Mo–O (2.01 to 2.10 Å) and 7.8 Ca–O (2.40 to 2.45 Å) bonds per nm², besides 7.8 Ca–O (3.03 to 3.05 Å) contacts, for the two new faces together.", "The remaining notes are on the crystal's structure and ground state.", "Started from a learned potential's guess instead, DFT relaxes the crystal into another form, with space group C2/c and 12.14 Å³ per atom, which is 4 meV per atom lower.", "The crystal lies 31 meV per atom above another structure of this formula, one from the Materials Project in space group P2_1/c.", "In its magnetic order, a distortion shifts atoms by up to 0.02 Å, which is averaged out in the structure that is given."], "on_the_method": {"known_error": "None applies, since it gives no value."}}, "run_times": {"this_property": ["The learned potential PET-OMat, first guess at the structure, which DFT may not use (40 atoms): 11 s on 4 vCPUs (AMD EPYC).", "The learned potential PET-OMat, screening and relaxations of candidate slabs, 5 runs: from 8 s (at most 96 atoms) to 17 min (at most 200 atoms, 10 faces) on 16 vCPUs, summing to 35 min.", "r²SCAN+U relaxation in a fixed cell, 6 runs (spin-polarised): from 71 s (40 atoms, 36 k-points, 7 steps) to 23 min (80 atoms, 6 k-points, cell with vacuum, 24 steps) on 16 vCPUs, summing to 41 min.", "r²SCAN+U single point, 9 runs (spin-polarised): from 20 s (40 atoms, 40 k-points) to 4.6 min (120 atoms, 9 k-points, cell with vacuum) on 16 vCPUs, summing to 13 min.", "r²SCAN+U single point (120 atoms, 60 k-points, spin-polarised, cell with vacuum): 35 min on 32 vCPUs (Intel Xeon).", "r²SCAN+U single point (120 atoms, 12 k-points, spin-polarised, cell with vacuum): 67 min on 32 vCPUs (Intel Xeon).", "r²SCAN+U single point with band energies (40 atoms, 18 k-points, bands at 1 k-point, spin-polarised): 19 s on 16 vCPUs (AMD EPYC).", "HSE06 single point with band energies, 2 runs (40 atoms, 18 k-points, bands at 6 k-points, spin-polarised): 2.2 min each on 32 vCPUs (Intel Xeon).", "PBEsol+U single point, 2 runs (40 atoms, 8 k-points, spin-polarised): 17 to 25 s each on 4 vCPUs (AMD EPYC).", "PBEsol+U search for the lowest filling of the orbitals (40 atoms, 8 k-points, spin-polarised, light settings): 3.7 min on 4 vCPUs (AMD EPYC).", "Together these used 81 vCPU-hours.", "These runs were for 4 cuts of its faces together."]}}